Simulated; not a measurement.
{"formula": "Ta2O5", "space_group": "C2/c", "property": "point defect", "of": {"defect": "B on Ta's site"}, "method": {"name": "HSE06 supercell at one k-point, with the atoms relaxed from where r²SCAN left them after a search in PBEsol, and corrected for its size, with r²SCAN's changes of energy in a larger supercell of 168 atoms", "program": "VASP 6.6.1, with our DFT code for the band gap and the permittivities, and pydefect 0.10.1 for the correction", "known_error": "This sort of defect wasn't checked systematically, but donors' levels deeper than 0.1 eV were 0.3 eV from measured ones on average, and anion vacancies' 0.5 eV; those tests had no larger supercell and no relaxation in the hybrid. This method failed a later check on impurities of many sorts, though it would have passed without the cases in Ge. It missed 11 of 52 measured levels, and we allowed at most a fifth. With each missed one put at a band edge, it was off by 17% of the gap on average, and a guess of mid-gap by 24%. That leaves out 54 more, which it hadn't settled or hadn't been run for. Of the 33 in hosts other than Ge it missed 2, and was off by 9%, against that guess's 24%."}, "notes": ["Charges from +4 to −2 were calculated, in a supercell of 70 atoms whose images lie 9.7 Å apart. There, at one mean-value k-point, away from Γ, VASP relaxed 87 defect structures with PBEsol, and then, with r²SCAN, the best at each charge that the defect held. A relaxation stops, often at its first step in the second functional, once it is predicted to gain under 4 meV more in the first or 8 meV in the second, and that gain is counted. One that runs out of steps may have up to 50 meV left. The size correction (after Kumagai and Oba) uses a static permittivity of 20 to 47 by axis.", "This B has no valence electron left to give once the defect's charge is −2, so at +2 and +4 the further holes are on the host's atoms. Only the nearest neighbours are listed, so longer bonds may be left out.", "The remaining notes are on the crystal's structure and ground state.", "In a wide-gap oxide of Ti, V, Nb, Ta, Mo or W, the gap in r²SCAN is typically 0 to 15% below the measured edge of absorption, by our tests."], "caution": "Some of these results are doubtful; see the notes after them.", "structure": {"cell": {"a": 12.82, "b": 4.867, "c": 5.534, "beta": 103.83}, "sites": [["Ta", "8f", 0.1403, 0.2463, 0.2653], ["O", "4e", 0, 0.1032, 0.25], ["O", "8f", 0.1103, 0.4452, 0.975], ["O", "8f", 0.2049, 0.0707, 0.6276]], "relaxed_in": "r²SCAN", "starting_structure": "a calculated one from the Open Quantum Materials Database"}, "values": {"host_band_gap_eV": 4.7, "stable_charges": null, "transition_levels": [{"charges": "+4/+3", "above_valence_band_eV": 0.44, "below_conduction_band_eV": 4.27}, {"charges": "+3/+2", "above_valence_band_eV": 1.14, "below_conduction_band_eV": 3.56}, {"charges": "+2/+1", "above_valence_band_eV": 1.2, "below_conduction_band_eV": 3.51}, {"charges": "+1/-2", "above_valence_band_eV": null, "below_conduction_band_eV": null}]}, "ground_state": {"method": "r²SCAN", "program": "our DFT code", "energy_above_hull_meV_per_atom": 0, "magnetic_order": "none"}, "notes_on_the_results": {"notes": ["VASP then relaxed the perfect cell and seven of the defect's structures in HSE06, on the same lattice. The perfect cell's atoms moved by up to 0.04 Å, which gained 0.08 eV, and the defect's structures were given the same moves beforehand. The valence-band top is the perfect cell's highest level, moved by r²SCAN's step from its k-point to the true top. The gap of 4.70 eV is HSE06's by our DFT code on r²SCAN's structure, plus the 0.01 eV by which relaxing widened it at the cell's k-point. These values leave out spin–orbit coupling, which narrows the ground state's gap by 0.04 eV.", "The study in r²SCAN has these doubts. The closed shell at a charge of 0 came out unstable beside a stable open one, from whose structure it wasn't started. So a lower form or spin of it may have been missed, and its energy and levels aren't settled. The hybrid started only from its structures, so a level beside a charge of 0 isn't settled here either.", "With r²SCAN, VASP also relaxed the states that are stable or nearly so in a larger supercell, of 168 atoms whose images lie 12.8 Å apart, and corrected them likewise. That changed their energies by +0.65 eV at +4, +0.25 eV at +3, +0.08 eV at +2, +0.06 eV at +1, +0.04 eV at 0, +0.03 eV at −1 and +0.11 eV at −2. HSE06 wasn't run in that cell, and its energies at those charges are given the same changes. A still larger cell might move a level by up to as much again, either way.", "As the Fermi level rises through the gap, the defect's charge seems to go from +4 to +3, then +2, then +1, then −2. (+4/+3) lies 0.44 eV above the valence-band top and 4.27 eV below the conduction-band bottom. (+3/+2) lies 1.14 eV above the valence-band top and 3.56 eV below the conduction-band bottom. (+2/+1) lies 1.20 eV above the valence-band top and 3.51 eV below the conduction-band bottom. (+1/−2) isn't settled, and came out 1.60 eV above the valence-band top and 3.11 eV below the conduction-band bottom. It takes more than one electron at once (negative U), and there the charge 0 lies 0.39 eV higher and −1 lies 0.40 eV higher.", "Counting from the valence-band top, the study from r²SCAN's energies, in HSE06's gap of 4.69 eV on r²SCAN's structure, has (+4/+3) at 0.19 eV; (+3/+2) at 1.12 eV; (+2/+1) at 1.15 eV; (+1/−2) at 1.49 eV. Not all of that study's levels are settled.", "At a charge of −2, it has 3 O at 1.35 to 1.40 Å, where Ta had 6 O at 1.83 to 2.15 Å (of which 3 O are now 2.98 to 3.20 Å away), and lies 1.1 Å off the site. At a charge of +1, with one unpaired electron and 88% of the atoms' spin on two O, it has 4 O at 1.43 to 1.63 Å, where Ta had 6 O at 1.83 to 2.15 Å (of which 2 O are now 2.46 to 2.81 Å away), and lies 1.0 Å off the site, and one O atom has moved 1.6 Å towards the defect's site, and two O have formed a bond of 1.32 Å. At a charge of +2, it has 3 O at 1.38 to 1.43 Å, where Ta had 6 O at 1.83 to 2.15 Å (of which 3 O are now 2.05 to 2.80 Å away), and lies 1.2 Å off the site, and one O atom has moved 1.7 Å off its site, and two O have formed a bond of 1.43 Å. At a charge of +3, with one unpaired electron and 86% of the atoms' spin on two O, it has 3 O at 1.36 to 1.41 Å, where Ta had 6 O at 1.83 to 2.15 Å (of which 3 O are now 2.50 to 2.91 Å away), and lies 1.4 Å off the site, and one O atom has moved 1.6 Å off its site, and two O have formed a bond of 1.30 Å. At a charge of +4, it has 4 O at 1.46 to 1.54 Å, where Ta had 6 O at 1.83 to 2.15 Å (of which 3 O are now 2.42 to 3.36 Å away), and lies 1.7 Å off the site, and one O atom has moved 1.8 Å off its site, and two O have formed a bond of 1.32 Å.", "The defect's own relaxation in HSE06 gained 0.23 eV at +4, 0.05 eV at +3, 0.03 eV at +2, 0.04 eV at +1, 0.02 eV at 0, 0.06 eV at −1 and 0.01 eV at −2.", "The following capture's numbers are only for information, and aren't settled, since one of its two states isn't counted as stable. At a charge of +1 the defect can capture an electron from the conduction-band bottom, which frees 2.71 eV. The atoms then move, by 3.4 amu^½ Å in mass-weighted distance, and give 1.54 eV to phonons, so the emission peaks at 1.18 eV. Of that relaxation, 0.35 eV is the correction for the cell's size, mostly for the ions' polarisation beyond it. The motion and its forces are only those within the cell. By the forces that set off that motion, the phonons' mean energy is 96 meV, and so the Huang–Rhys factor is 16. That makes the band 0.90 eV wide at half its height in the cold, and 0.93 eV at 300 K. The two states' parabolas cross 0.23 eV up, which is the classical barrier to capture without light. Any error in HSE06's gap passes into these energies. This capture is at the level (+1/0), 1.99 eV above the valence-band top and 2.71 eV below the conduction-band bottom. That isn't among the levels above, since the state at a charge of 0 misses being stable by 0.39 eV where it comes nearest. In that state, it has 4 O at 1.46 to 1.51 Å, where Ta had 6 O at 1.83 to 2.15 Å (of which 2 O are now 2.43 to 2.82 Å away), and lies 0.8 Å off the site, and one O atom has moved 1.6 Å towards the defect's site, and two O have formed a bond of 1.45 Å.", "The charge +2 is stable by only 0.03 eV, which is within this method's error, so it may not be stable at all. In the study in r²SCAN, the last hole at a charge of +4 is bound hardly more deeply, if at all, than one that traps itself in the perfect crystal, which gains 0.51 eV with its self-interaction avoided. So it may belong or pass to the host, and that charge may not be stable. In such a compound of Ta, HSE06's gap may be too wide as well as too narrow, and the levels' depths err with it.", "This defect has no settled list of stable charges in r²SCAN, HSE06 or DD-RSH-CAM, so the functionals aren't compared on those, or on whether it has donor or acceptor levels. Of the levels that can be compared, (+4/+3) differs most: r²SCAN, HSE06 and DD-RSH-CAM put it 4%, 9% and 19% of the way up their gaps, and differ by 15% of the gap. Levels that aren't settled in r²SCAN, HSE06 or DD-RSH-CAM are left out of this comparison, and the functionals may differ more on those. These results aren't independent: each hybrid starts from r²SCAN's structures and spins and tries no other charge, and r²SCAN takes HSE06's band edges.", "Across a series of dopants on Ta's site in this crystal, r²SCAN, HSE06 and DD-RSH-CAM mostly agree on the trend of the levels that all three give as values. Among 12 dopants, 37 pairs of those levels have the same charges and lie at least 5% of the gap apart in some functional, and all three put 31 of these pairs in the same order. That leaves out any level that one of them doesn't settle, on which they may agree less. On whether a dopant can turn positive, negative, both or neither anywhere in the gap, they agree for 11 of the 12 whose stable charges all three give."]}, "run_times": {"this_property": ["Our DFT code, r²SCAN single point (14 atoms, 60 k-points): 4 s on 4 vCPUs (AMD EPYC).", "Our DFT code, HSE06 single point with band energies (14 atoms, 36 k-points, bands at 7 k-points): 61 s on 16 vCPUs (AMD EPYC).", "Our DFT code, r²SCAN single point with band energies (14 atoms, 120 k-points, bands at 4 k-points): 8 s on 4 vCPUs (AMD EPYC).", "Our DFT code, r²SCAN DFPT Γ-point phonons, permittivity and Born charges with their ground state (14 atoms, 60 k-points, further k-points of its own for the field's response): 23 s on 16 vCPUs (AMD EPYC).", "pydefect, finite-size charge corrections, 84 runs: 2 to 4 s each on 4 vCPUs, summing to 3.3 min.", "Its runs, timed or not, include those on the perfect crystal, and the semilocal search for the defect's structures."]}}